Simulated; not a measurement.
{"formula": "CrPt5P", "space_group": "P4/mmm", "property": "magnetic moments under pressure", "method": {"name": "r²SCAN, from cells of slightly less and more volume with the shape and atoms relaxed, at 0 K", "program": "dft", "known_error": "In our tests of r²SCAN on three strongly magnetic metals, the net moment's fall with pressure was within 12% of the measured one in two of them, but three times too small in YFe₂, and in 29 crystals whose d ln m/d ln V was 1 or more, another meta-GGA found no magnetic order in half, and typically differed by a factor of two in the rest."}, "notes": ["The values leave out spin–orbit coupling.", "The remaining notes are on the crystal's structure and ground state.", "r²SCAN can give a metal moments that are too large, or that the real one lacks, and can choose the wrong order."], "structure": {"cell": {"a": 3.902, "c": 6.931}, "sites": [["Cr", "1a", 0, 0, 0], ["Pt", "1c", 0.5, 0.5, 0], ["Pt", "4i", 0, 0.5, 0.2909], ["P", "1d", 0.5, 0.5, 0.5]], "relaxed_in": "r²SCAN", "starting_structure": "a calculated one from the Open Quantum Materials Database"}, "values": {"log_moment_slope_with_log_volume": 0.45, "hydrostatic_bulk_modulus_GPa": 231}, "ground_state": {"method": "r²SCAN", "program": "dft", "energy_above_hull_meV_per_atom": 0, "magnetic_order": "ferromagnetic"}, "notes_on_the_results": {"notes": ["With 2% less and more volume (steps of 0.02 in ln V), and the shape and atoms relaxed, in the same magnetic order, the pressure changes by +4.87 and −4.38 GPa, which is a bulk modulus of 231 GPa. Each 1% of volume changes a by 0.31% and c by 0.38%.", "The integral of the spin density's size, which is 0.57 μB per atom, changes by −0.89% when squeezed and by +0.91% when stretched, so d ln m/d ln V is 0.45. The net moment changes by −0.018 and +0.018 μB per formula unit."]}, "run_times": {"this_property": ["r²SCAN relaxation in a fixed cell, 5 runs (7 atoms, 810 k-points, spin-polarised): from 11 s (2 steps) to 19 s (3 steps) on 16 vCPUs (AMD EPYC), summing to 73 s."]}}